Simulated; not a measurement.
{"formula": "CoP3", "space_group": "Im-3", "property": "relaxed structure and formation energy", "method": {"name": "r²SCAN", "program": "dft", "known_error": "On compounds other than oxides and halides in our tests, it missed measured formation enthalpies by 0.06 eV per atom and volumes by 1.6% on average. Its competing phases and elements may have used any of our builds. Put on one zero, their energies agreed within 0.13 meV per atom in nine of ten, but about one magnetic run in fifty ended in another state."}, "notes": ["A learned potential took the relaxation's first steps, and DFT finished it. No distortion of lower symmetry was looked for, except any that an order of spins or orbitals brings, so the crystal may be unstable against one.", "The hull is built from a list of measured and predicted phases of these elements, in the same method. Most of those were relaxed by a learned potential and then loosely by DFT, which in a few left the potential's cell as it was.", "In our tests the cohesive energies of 22 transition metals missed by 0.4 eV per atom on average, and a compound carries its elements' errors in proportion.", "Our list of phases has no other structure of this formula, so none was compared.", "r²SCAN puts the magnetic metals Cr, Fe and Co too low in energy beside many of their compounds, so one that has been made can seem unstable, most of all where that element is among its competing phases. In our tests, the formation energies of CoSb, Co₂P, Zr₂Co, HfCo₂, FeGe, FeSi and Cr₃Si lay about 0.1 to 0.2 eV per atom above measured ones, but those of Pt's alloys with Cr or Fe (CrPt₃, FePt, FePt₃ and Fe₃Pt) lay about as far below."], "caution": "Some of these results are doubtful; see the notes after them.", "values": {"formation_energy_eV_per_atom": -0.511, "energy_above_hull_meV_per_atom": 0, "cohesive_energy_eV_per_atom": 4.23, "band_gap_eV": 0.0, "states_at_fermi_level_per_eV_per_atom": 0.015, "unenhanced_sommerfeld_coefficient_mJ_per_K2_per_mol_of_atoms": 0.03, "density_g_per_cm3": 4.44, "volume_Å3_per_atom": 14.21, "magnetic_order": "none", "dimensions_of_bonding": 3, "is_polar": false, "nearest_neighbours_Å": {"Co–P": 2.22}, "neighbours": {"Co": "6 P at 2.22 Å [CoP₆ octahedron, angles 84 to 96°]", "P": "2 Co at 2.22 Å and 2 P at 2.24 and 2.34 Å"}, "shortest_distances_of_other_pairs_Å": {"Co–Co": 3.85}, "lowest_mixture_of_other_formulas": [{"formula": "CoP2", "space_group": "P2_1/c", "share_of_atoms": 0.75, "formation_energy_eV_per_atom": -0.519, "structure_is_from": "the Materials Project"}, {"formula": "P", "share_of_atoms": 0.25}], "energy_above_that_mixture_meV_per_atom": -122}, "measured": ["Measured at an unlisted temperature: a = 7.711 Å (Jeitschko et al., Zeitschrift für anorganische und allgemeine Chemie 626, 1112, 2000; COD 1526482). The relaxed volume is 0.8% smaller. In the measured cell, the relaxed fractional coordinates put every atom within 0.01 Å of its measured place.", "The measured optical gap is 0.45 eV, at an unstated temperature, taken here to be of the form with space group Im-3 (quoted by Llunell et al., Physical Review B, 1996).", "Measurements find no magnetic order, from its diamagnetism (quoted by Llunell et al., Physical Review B, 1996).", "Measured: band gap 0.43 eV (skutterudite, 298 K).", "Measured: density 4.41 g/cm³ (skutterudite, 298 K, X-ray density).", "Measured: formation enthalpy -65 kcal/mol, or -0.705 eV/atom (298 K).", "Measured: formation enthalpy -48.9 kcal/mol (298 K).", "Measured: volume 14.33 Å³/atom (diffraction)."], "structure": {"cell": {"a": 7.69}, "sites": [["Co", "8c", 0.25, 0.25, 0.25], ["P", "24g", 0, 0.1455, 0.3478]], "relaxed_in": "r²SCAN", "before_relaxation": {"source": "a measured one from the Crystallography Open Database", "space_group": "Im-3", "cell": {"a": 7.711}, "sites": [["Co", "8c", 0.25, 0.25, 0.25], ["P", "24g", 0, 0.1451, 0.349]]}}, "notes_on_the_results": {"notes": ["The states at the Fermi level are averaged over about 0.1 eV. The mesh of k-points doesn't resolve so few, so they and the Sommerfeld coefficient are only rough.", "Through its 6 P, Co shares corners with 6 Co (Co–P–Co 120°).", "The formation energy is relative to ferromagnetic fcc Co (lower in r²SCAN than its usual form) and black P (measured enthalpies usually start from red P or else from white P, which lies higher).", "The relaxed crystal is itself among the listed phases, one from the Materials Project, and the Materials Project or the COD lists a sample in its space group.", "No lower state came from starting with parallel spins.", "It has no gap, as the valence and conduction bands overlap, by at least 0.07 eV.", "Its bands, in r²SCAN, touch or overlap only slightly, and that functional can close a real gap."]}, "run_times": {"relaxation_and_ground_state": ["r²SCAN single point, 5 runs (16 atoms): from 8 s (4×4×4 k-mesh, spin-polarised) to 15 s (8×8×8 k-mesh) on 4 vCPUs (AMD EPYC), summing to 60 s.", "r²SCAN relaxation (16 atoms, 6×6×6 k-mesh, 5 steps): 9 s on 16 vCPUs (AMD EPYC).", "r²SCAN single point with band energies, 2 runs (16 atoms, 6×6×6 k-mesh): 9 s (bands at 57 k-points) and 13 s (bands at 213 k-points) on 16 vCPUs (AMD EPYC).", "r²SCAN single point with band energies (16 atoms, 6×6×6 k-mesh, bands at 14 k-points): 10 s on 4 vCPUs (AMD EPYC).", "Together these used 13 vCPU-minutes."]}}